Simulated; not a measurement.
{"formula": "LaIn2Ge", "space_group": "P4mm", "property": "phonon-limited electrical resistivity", "method": {"name": "Harmonic phonons and their coupling to the electrons by linear response in r²SCAN, without spin–orbit coupling, and then the Boltzmann equation, whose result our own script scales to the converged plasma energy", "program": "dft", "known_error": "In our tests it gave 0.35 to 1.6 times the measured resistivities of 37 compounds, and typically 0.85 times."}, "notes": ["The mesh of phonons stands for a supercell 11 Å wide. The electrons' smearing of 0.4 eV, with which the phonons were calculated, can hide a weak charge-density wave. For the sums over the Fermi surface, the phonons and their coupling were interpolated onto a much denser mesh.", "The resistivity that is given without an axis is the inverse of the conductivity's mean over directions, the mean free path is a mean too, and the plasma energy a root mean square.", "The mean free path isn't scaled to the converged plasma energy, and its convergence with the mesh for the Fermi surface wasn't checked. With an eighth of the points on the mesh for the Fermi surface, the resistivity comes out within 1%, and the wire's differs by under 1%. The full mesh's density of states is within 3% of the converged one. The phonons' own mesh wasn't refined. At q = (0.5, 0, 0), q = (0.5, 0, 0.5), q = (0.5, 0.5, 0) and q = (0.5, 0.5, 0.5) in the reciprocal axes of the cell that is given, where a distortion would double the primitive cell, the phonons are merely interpolated, so an instability there could be missed.", "In our tests on 20 superconductors, λ in r²SCAN was typically 1.5 times the value inferred from experiment."], "caution": "The crystal's structure or ground state is in some doubt; see the notes after the results.", "values": {"resistivity_300K_microohm_cm": 30, "resistivity_by_axis_300K_microohm_cm": {"a": 23, "c": 78}, "resistivity_rise_300K_percent_per_K": 0.35, "resistivity_77K_microohm_cm": 5.9, "resistivity_of_8nm_wire_along_best_of_three_axes_300K_microohm_cm": 37, "current_weighted_mean_free_path_300K_nm": 8.8, "drude_lifetime_300K_fs": 12, "electronic_thermal_conductivity_by_wiedemann_franz_300K_W_per_m_K": 25, "plasma_energy_eV": 3.7, "plasma_energy_by_axis_eV": {"a": 4.2, "c": 2.3}, "root_mean_square_fermi_speed_1e6_m_per_s": 0.68, "states_of_both_spins_at_fermi_level_per_eV_per_atom": 0.3, "electron_phonon_coupling_lambda": 0.35, "transport_electron_phonon_coupling": 0.34, "phonon_energy_below_which_half_of_the_transport_coupling_lies_meV": 12, "phonon_energy_below_which_half_of_the_resistivity_at_77K_lies_meV": 11}, "structure": {"cell": {"a": 4.333, "c": 5.593}, "sites": [["La", "1a", 0, 0, 0], ["In", "2c", 0.5, 0, 0.4766], ["Ge", "1b", 0.5, 0.5, 0.8412]], "relaxed_in": "r²SCAN", "starting_structure": "a guess, made by putting other elements into another crystal's structure, and relaxing or resizing it with learned potentials"}, "ground_state": {"method": "r²SCAN", "program": "dft", "energy_above_hull_meV_per_atom": 8, "magnetic_order": "none"}, "notes_on_the_results": {"notes": ["In μΩ cm, the resistivity is 1207 times the transport coupling, λ_tr, over the square of the plasma energy in eV, times 0.98 for how fully 300 K excites the phonons, and times 0.99 for the rest: the current favours the states that scatter least, and the bands change within kT of the Fermi level. The rise with temperature and the value at 77 K are by Ziman's formula, which at 77 K lay 10 to 80% above the full Boltzmann equation in our tests.", "The wire is a square one along a, the best of three directions at right angles, whose walls scatter every electron diffusely. Wires in other directions may differ: in our two tests on cubic metals, they gave up to 7% more in NiAl, and about twice as much in ReO₃.", "The remaining notes are on the crystal's structure and ground state.", "Learned potentials relaxed some other structures of this formula and put them higher, and DFT didn't calculate them, so one may still be lower."]}, "run_times": {"this_property": ["r²SCAN single point (4 atoms, 96 k-points): 6 s on 4 vCPUs (Intel Xeon).", "r²SCAN relaxation (4 atoms, 360 k-points, 4 steps): 6 s on 4 vCPUs (AMD EPYC).", "r²SCAN relaxation (4 atoms, 1,936 k-points, 4 steps): 11 s on 16 vCPUs (Intel Xeon).", "r²SCAN DFPT electron–phonon coupling with its ground state, Boltzmann resistivity and Eliashberg equations (4 atoms, 486 k-points, 18-point q-mesh, 9,216-point fine k- and q-mesh): 7.7 min on 16 vCPUs (Intel Xeon).", "Together these used 2.1 vCPU-hours."]}}